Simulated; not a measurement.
{"material": "amorphous SiO₂/largely crystalline HfO₂ with an oxide layer of 75% Na and 25% Dy", "family": "dipole layers between amorphous silica and largely crystalline hafnia", "design": {"dopant": "Na", "codopant": "Dy", "share": 25}, "added_cations_1e14_per_cm2": {"Dy": 1.81, "Na": 5.44}, "method": "Learned potentials made this structure. NEP89 quenched the two films, and PET-MAD relaxed them, and then, with every mass set to 25 u, melted the middle of the stack at 5000 K, held it at 3200 K for 4.5 ps, cooled it to 1400 K in 9 ps and then to 100 K, and relaxed it. r²SCAN in our DFT code at 500 eV (PAW, Γ point, dipole correction) then relaxed it for up to 12 steps, towards 0.12 eV/Å. Atoms tagged 0 stayed where the potentials put them, and those tagged 2 moved as one body. The undoped stacks' and crystalline oxides' values were calculated beforehand in our DFT code, with the same PAW files. A threshold shift is the vacuum step of a blank, which is the same stack with a layer of HfO₂, less this stack's. The learned potential is poor for open 4f shells, so it melted Y in place of Dy, and only the DFT relaxation tells the two apart. There Dy is trivalent, with its 4f electrons held in the core, so their levels are left out of the gap.", "check_against_measurements": "This method missed its check: for six elements, differences between mean shifts were 0.32 V off, where 0.25 was allowed and predicting no change gives 0.44. That supports a large change's direction, and not its size. The other quantities are unchecked. Measured with Dy alone, in other stacks: about −0.25 V from a 1 nm cap, of which an unknown share reached the interface (Van Elshocht et al., Journal of Vacuum Science and Technology B 27, 209, 2009). No measured shift was compared for Na.", "limits": "There is no silicon channel, gate metal or fixed charge, and the layer was put at the interface by hand. The potentials have no explicit long-range electrostatics. PET-MAD's energies favour large dipoles more than r²SCAN's do, so it probably exaggerates differences between layers. The slab's free faces can set its gap. The melt's height is fixed by an assumed volume for each oxide, which the added thickness mostly repeats.", "note": "This is one small glass. Its step scatters from glass to glass by 0.6 to 1.2 V, depending on the layer, so only the mean of many is a prediction. A state's shares are as our DFT code divides it among the atoms, and another division would give other shares.", "caution": "Some of these results are doubtful; see the notes after them.", "zero_of_the_shifts": "The blank only adds HfO₂ to HfO₂, which should shift nothing, yet its vacuum step lies 0.26 ± 0.05 V from that of the stack with no layer, for an unknown cause. So the zero of these shifts is unsure by about that much, and those from the blank were mostly more negative than the measured ones.", "threshold_shift_of_all_cells_V": {"mean": -1.34, "standard_error": 0.082, "cells": 127, "mean_from_the_stack_with_no_layer": -1.087}, "r2SCAN": {"vacuum_step_hafnia_less_silica_eV": -1.626, "slab_gap_eV": 3.61, "highest_filled_state_shares": {"O": 0.93, "Si": 0.05, "Hf": 0.0, "Na": 0.02, "Dy": 0.0}, "lowest_empty_state_shares": {"O": 0.4, "Si": 0.0, "Hf": 0.6, "Na": 0.0, "Dy": 0.0}, "threshold_shift_V": 0.6, "largest_force_left_eV_per_angstrom": 0.119, "dopants": {"Dy": {"effective_coordination_number": 5.16, "oxygen_bond_angstrom": 2.271, "share_of_its_oxygens_on_Si": 0.22, "share_of_its_oxygens_on_Hf": 0.78}, "Na": {"effective_coordination_number": 3.93, "oxygen_bond_angstrom": 2.39, "share_of_its_oxygens_on_Si": 0.43, "share_of_its_oxygens_on_Hf": 0.65}}, "Si_O_Si_bridges": 45, "oxygens_on_one_Si": 6, "O_O_bonds": 0}, "structure_from_the_learned_potentials": {"cell_angstrom": [10.5, 10.5, 28.0], "elements": "O Si O Si O O O O O O Si O Si O O O O Si O Si O O O Si O O Si O O O O Si Si Si O O Si O Si O O O O O O O Si Si Si O Si O Si Si O Si O O O O Si O Si Si O O O O O O Si O O Hf O O O O O O O Hf O O Hf O O Hf Hf Hf Hf O O O O O Hf O O O O O Hf O Hf Hf Hf O Hf O Hf Hf O O O Hf O Hf Hf O O O O Hf O O O O O O Hf O O Hf O O Hf O O Hf Hf O O O Na O Na Na O O O Dy Dy Na Na Na O O", "tags": "10001100010110110101101110011001111100011100111000100111100001000000010011211212221112221112221121211221212112211211211221221222211222112112221111111111111111", "positions_angstrom": [[1.283, 2.968, 10.247], [8.499, 0.38, 6.248], [6.005, 5.307, 7.84], [9.253, 5.872, 6.782], [6.778, 2.688, 11.714], [7.123, 3.888, 9.599], [2.183, 1.842, 8.028], [8.112, 10.235, 7.691], [0.698, 2.908, 6.108], [6.499, 9.071, 9.325], [9.8, 2.844, 6.955], [10.007, 6.268, 10.603], [0.97, 1.8, 9.161], [5.594, 0.103, 7.221], [5.84, 5.16, 11.561], [8.421, 1.001, 10.245], [1.512, 9.627, 7.697], [6.584, 7.989, 10.521], [10.091, 1.973, 8.292], [9.039, 7.239, 9.641], [4.471, 3.96, 9.728], [7.318, 10.379, 5.236], [6.136, 1.082, 9.444], [4.317, 4.673, 11.211], [7.322, 8.314, 11.951], [7.854, 5.862, 5.95], [1.434, 7.113, 5.933], [9.24, 10.191, 12.372], [2.725, 8.261, 9.698], [1.994, 0.681, 5.668], [9.397, 4.352, 7.321], [7.66, 9.734, 12.603], [9.716, 0.711, 11.127], [0.82, 2.962, 11.836], [7.179, 9.68, 14.142], [5.026, 7.889, 10.939], [5.011, 2.874, 6.033], [5.503, 6.865, 5.732], [4.252, 7.87, 5.74], [7.47, 6.759, 9.998], [2.804, 8.177, 12.334], [0.566, 0.514, 10.19], [9.069, 6.907, 8.046], [4.816, 9.271, 5.024], [9.384, 8.721, 9.999], [3.313, 5.937, 10.981], [7.108, 4.22, 11.21], [2.5, 8.381, 8.089], [2.096, 2.129, 6.424], [8.59, 2.023, 6.225], [3.464, 7.537, 10.999], [5.71, 4.23, 5.452], [5.738, 3.947, 8.716], [9.806, 5.568, 12.071], [8.401, 4.737, 11.994], [6.954, 1.369, 10.8], [0.514, 4.484, 12.284], [1.685, 7.072, 7.553], [0.053, 6.23, 5.815], [9.991, 10.393, 5.942], [1.025, 9.971, 6.167], [4.734, 3.216, 15.532], [6.66, 10.376, 8.403], [6.28, 5.552, 6.239], [3.852, 8.416, 7.207], [5.303, 1.534, 5.151], [3.381, 3.003, 5.998], [5.571, 2.79, 7.577], [1.128, 8.597, 5.338], [3.817, 3.771, 12.412], [5.718, 0.02, 5.598], [2.946, 6.941, 5.248], [3.951, 0.928, 14.012], [6.308, 8.107, 15.04], [6.477, 9.18, 21.156], [1.48, 2.844, 18.19], [8.023, 7.864, 16.105], [6.475, 3.934, 21.157], [4.529, 2.389, 18.609], [8.228, 3.608, 22.968], [8.227, 8.859, 22.969], [4.725, 5.048, 21.451], [1.262, 8.827, 15.39], [1.3, 10.493, 19.254], [8.39, 9.258, 17.648], [9.976, 9.182, 21.152], [1.234, 1.165, 22.916], [8.226, 10.296, 21.442], [3.335, 2.704, 14.046], [2.718, 1.483, 18.841], [1.504, 4.374, 16.708], [9.979, 1.207, 20.961], [4.728, 1.165, 22.915], [2.973, 3.935, 21.158], [6.397, 10.083, 17.314], [9.869, 10.454, 17.003], [4.727, 10.295, 21.443], [10.308, 7.984, 17.698], [1.224, 3.605, 22.976], [6.569, 0.239, 11.915], [5.007, 7.628, 18.608], [6.476, 6.458, 20.966], [2.976, 7.711, 22.547], [8.274, 5.148, 19.296], [2.975, 2.458, 22.543], [5.129, 3.851, 17.302], [9.976, 2.461, 22.544], [1.768, 3.038, 15.36], [1.146, 9.518, 17.33], [1.222, 8.858, 22.97], [1.226, 5.046, 21.45], [9.866, 6.335, 18.807], [8.122, 7.691, 18.911], [2.978, 1.212, 20.955], [1.706, 6.016, 15.374], [3.203, 6.392, 18.848], [4.722, 3.606, 22.971], [6.58, 6.35, 18.858], [4.367, 9.292, 17.679], [9.979, 3.93, 21.157], [8.219, 1.168, 22.913], [1.274, 5.654, 19.201], [1.232, 6.418, 22.919], [1.225, 10.298, 21.442], [2.63, 8.115, 17.934], [2.981, 6.461, 20.963], [2.974, 9.186, 21.161], [9.976, 6.457, 20.966], [8.228, 6.417, 22.921], [10.105, 5.283, 16.994], [6.354, 1.128, 18.792], [6.474, 1.208, 20.957], [4.727, 8.855, 22.969], [6.477, 7.709, 22.548], [3.314, 5.027, 17.352], [8.093, 0.103, 19.236], [9.976, 7.714, 22.545], [4.846, 5.178, 19.361], [6.396, 5.416, 17.117], [6.474, 2.46, 22.541], [8.228, 5.047, 21.448], [4.726, 6.415, 22.925], [2.9, 0.21, 17.224], [4.67, 10.462, 19.323], [4.214, 10.296, 12.185], [6.858, 2.584, 17.566], [9.969, 1.58, 18.784], [5.836, 1.056, 15.196], [9.923, 2.11, 11.93], [1.772, 2.114, 12.792], [9.842, 6.589, 13.323], [3.081, 7.514, 14.49], [10.282, 7.076, 15.387], [0.647, 8.454, 11.242], [0.865, 0.726, 14.381], [8.207, 4.139, 16.685], [5.182, 6.915, 14.095], [4.577, 8.782, 15.754]]}, "structure_after_r2SCAN": {"cell_angstrom": [10.5, 10.5, 28.0], "elements": "O Si O Si O O O O O O Si O Si O O O O Si O Si O O O Si O O Si O O O O Si Si Si O O Si O Si O O O O O O O Si Si Si O Si O Si Si O Si O O O O Si O Si Si O O O O O O Si O O Hf O O O O O O O Hf O O Hf O O Hf Hf Hf Hf O O O O O Hf O O O O O Hf O Hf Hf Hf O Hf O Hf Hf O O O Hf O Hf Hf O O O O Hf O O O O O O Hf O O Hf O O Hf O O Hf Hf O O O Na O Na Na O O O Dy Dy Na Na Na O O", "tags": "10001100010110110101101110011001111100011100111000100111100001000000010011211212221112221112221121211221212112211211211221221222211222112112221111111111111111", "positions_angstrom": [[1.28, 3.007, 10.199], [8.499, 0.38, 6.248], [6.005, 5.307, 7.84], [9.253, 5.872, 6.782], [6.809, 2.694, 11.7], [7.146, 3.857, 9.558], [2.183, 1.842, 8.028], [8.112, 10.235, 7.691], [0.698, 2.908, 6.108], [6.56, 9.085, 9.37], [9.8, 2.844, 6.955], [10.082, 6.161, 10.46], [0.98, 1.821, 9.137], [5.594, 0.103, 7.221], [5.888, 5.171, 11.47], [8.504, 1.077, 10.232], [1.512, 9.627, 7.697], [6.628, 7.995, 10.563], [10.091, 1.973, 8.292], [9.085, 7.209, 9.633], [4.48, 3.918, 9.716], [7.318, 10.379, 5.236], [6.172, 1.079, 9.453], [4.356, 4.691, 11.162], [7.287, 8.293, 12.1], [7.854, 5.862, 5.95], [1.434, 7.113, 5.933], [9.38, 10.148, 12.272], [2.776, 8.292, 9.682], [1.994, 0.681, 5.668], [9.397, 4.352, 7.321], [7.813, 9.768, 12.582], [9.805, 0.736, 11.091], [0.913, 2.941, 11.804], [7.498, 9.747, 14.141], [5.066, 7.902, 10.937], [5.011, 2.874, 6.033], [5.503, 6.865, 5.732], [4.252, 7.87, 5.74], [7.523, 6.766, 10.062], [2.855, 8.122, 12.305], [0.63, 0.531, 10.15], [9.069, 6.907, 8.046], [4.816, 9.271, 5.024], [9.409, 8.67, 10.072], [3.36, 5.939, 10.865], [7.147, 4.213, 11.16], [2.5, 8.381, 8.089], [2.096, 2.129, 6.424], [8.59, 2.023, 6.225], [3.499, 7.532, 10.954], [5.71, 4.23, 5.452], [5.738, 3.947, 8.716], [9.886, 5.519, 11.944], [8.465, 4.712, 11.91], [7.027, 1.388, 10.78], [0.577, 4.455, 12.269], [1.685, 7.072, 7.553], [0.053, 6.23, 5.815], [9.991, 10.393, 5.942], [1.025, 9.971, 6.167], [5.01, 3.069, 15.287], [6.66, 10.376, 8.403], [6.28, 5.552, 6.239], [3.852, 8.416, 7.207], [5.303, 1.534, 5.151], [3.381, 3.003, 5.998], [5.571, 2.79, 7.577], [1.128, 8.597, 5.338], [3.863, 3.831, 12.378], [5.718, 0.02, 5.598], [2.946, 6.941, 5.248], [4.101, 0.817, 13.776], [6.701, 7.845, 14.511], [6.85, 9.058, 20.807], [1.856, 2.736, 17.984], [8.318, 7.716, 15.754], [6.848, 3.811, 20.809], [4.888, 2.284, 18.311], [8.6, 3.485, 22.62], [8.6, 8.736, 22.62], [5.098, 4.926, 21.102], [1.535, 8.712, 15.077], [1.674, 10.346, 18.918], [8.706, 9.191, 17.253], [10.349, 9.059, 20.804], [1.606, 1.043, 22.567], [8.598, 10.174, 21.094], [3.52, 2.594, 13.915], [3.108, 1.342, 18.512], [1.8, 4.303, 16.525], [10.352, 1.085, 20.613], [5.1, 1.043, 22.566], [3.346, 3.812, 20.809], [6.745, 10.051, 17.008], [10.229, 10.362, 16.63], [5.1, 10.173, 21.095], [10.65, 7.907, 17.385], [1.597, 3.483, 22.627], [6.709, 0.227, 11.881], [5.348, 7.547, 18.304], [6.849, 6.335, 20.617], [3.348, 7.589, 22.199], [8.617, 5.063, 18.965], [3.348, 2.336, 22.194], [5.48, 3.752, 17.014], [10.349, 2.339, 22.195], [1.978, 2.899, 15.233], [1.503, 9.405, 17.0], [1.595, 8.736, 22.621], [1.599, 4.924, 21.102], [10.197, 6.264, 18.488], [8.455, 7.618, 18.532], [3.352, 1.089, 20.607], [1.973, 5.885, 15.134], [3.578, 6.309, 18.494], [5.095, 3.483, 22.623], [6.933, 6.27, 18.505], [4.77, 9.187, 17.295], [10.352, 3.808, 20.808], [8.592, 1.046, 22.564], [1.636, 5.571, 18.818], [1.605, 6.296, 22.571], [1.598, 10.175, 21.094], [3.019, 7.962, 17.445], [3.354, 6.339, 20.615], [3.348, 9.064, 20.812], [10.349, 6.335, 20.617], [8.601, 6.295, 22.572], [10.401, 5.203, 16.725], [6.714, 1.033, 18.468], [6.847, 1.086, 20.608], [5.1, 8.733, 22.62], [6.85, 7.587, 22.199], [3.667, 4.944, 17.026], [8.472, -0.013, 18.889], [10.349, 7.591, 22.196], [5.217, 5.072, 19.011], [6.743, 5.325, 16.78], [6.847, 2.338, 22.192], [8.601, 4.925, 21.1], [5.099, 6.292, 22.576], [3.274, 0.084, 16.875], [5.022, 10.344, 18.977], [4.134, 10.338, 11.86], [7.211, 2.52, 17.294], [10.35, 1.457, 18.434], [6.039, 0.885, 14.883], [10.019, 2.088, 11.963], [1.923, 2.059, 12.653], [9.931, 6.65, 13.094], [3.391, 7.389, 14.371], [10.58, 6.977, 15.145], [0.559, 8.324, 11.519], [1.047, 0.644, 14.27], [8.559, 4.027, 16.461], [5.38, 6.64, 13.852], [5.101, 8.634, 15.403]]}, "notes_on_the_results": {"known_limit": "Where our DFT code holds a lanthanide's 4f shell in the core, it uses pslibrary's PAW files with an added f projector. That projector was set by agreement with VASP, so a repeat in VASP isn't wholly independent. "}, "run_times": ["melt and quench of 2 cells with the learned potential PET-MAD, 64 runs (158 atoms): 2,603 to 5,170 s each on 4 vCPUs (AMD EPYC, Intel Xeon).", "r²SCAN relaxation in our DFT code, 127 runs (158 atoms): 119 to 779 s each on 16 vCPUs (AMD EPYC, Intel Xeon).", "HSE06 single point in our DFT code, 4 runs (158 atoms): 431 to 1,361 s each on 16 vCPUs (AMD EPYC, Intel Xeon)."]}